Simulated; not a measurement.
{"formula": "CaYIrO6", "space_group": "P-31c", "property": "Mössbauer parameters", "of": {"nucleus": "193Ir"}, "method": {"name": "r²SCAN", "program": "dft", "known_error": "These runs use the DFT code's usual PAW data, as the ground state did."}, "notes": ["The hyperfine field rests on the calculated magnetic order, leaves out its orbital and dipolar parts, which can be as large, and isn't given as a value. It has hardly been tested at this nucleus, and may be several times off.", "Spin–orbit coupling is left out, which can move the gradients at and beside Ir. In our tests it moved some heavy elements' by next to nothing, and Bi's in Bi₂Se₃ by over half.", "The gradients are those of the magnetic state, whose order, uneven filling of the orbitals or slight distortion can give a site a gradient or an asymmetry that the structure's symmetry forbids.", "The gradient at Ir depends on how its open d shell is filled, which spin–orbit coupling, left out here, can change. In our tests on four salts of Fe with nearly degenerate d orbitals, the splittings were mostly 1.6 to 3 times too large.", "The remaining notes are on the crystal's structure and ground state.", "Without a U, r²SCAN can turn an insulating oxide or halide with moments into a metal.", "The magnetic orders were compared without spin–orbit coupling, which is strong on Ir, and can change which is lowest.", "r²SCAN can give a metal moments that are too large, or that the real one lacks, and can choose the wrong order."], "caution": "The crystal's structure or ground state is in some doubt; see the notes after the results.", "structure": {"cell": {"a": 5.511, "c": 9.372}, "sites": [["Ca", "2b", 0, 0, 0], ["Y", "2c", "1/3", "2/3", 0.25], ["Ir", "2d", "2/3", "1/3", 0.25], ["O", "12i", 0.0471, 0.383, 0.636]], "relaxed_in": "r²SCAN", "starting_structure": "a calculated one from the Alexandria database"}, "values": {"sites": {"Ir": {"isomer_shift_mm_per_s": 1.55, "quadrupole_splitting_mm_per_s": 1.89, "Vzz_1e21_V_per_m2": 12.2, "asymmetry": 0, "Vzz_axis": "along c", "contact_hyperfine_field_T": null}}}, "ground_state": {"method": "r²SCAN", "program": "dft", "energy_above_hull_meV_per_atom": 119, "magnetic_order": "ferromagnetic"}, "notes_on_the_results": {"notes": ["The parameters are for atoms at rest. Velocities are for the γ ray of 73 keV. The splitting has the sign of eQVzz, for the ground level's tabulated quadrupole moment Q of +751 mb (Stone, IAEA, INDC(NDS)-0833, 2021).", "At Ir the calculation gives a contact hyperfine field of −65.5 T, counted as positive along the crystal's net spin moment.", "By Löwdin's projections in the DFT code, Ir's d orbitals hold 6.44 electrons, and dxy + dx²−y² − (dxz + dyz)/2 − dz² is +0.07, with z along the axis of Vzz. These counts move charge from anions to cations, so they compare only between sites with like neighbours, and to about 0.03 electron. A positive imbalance makes Vzz more positive, but uneven p orbitals, which aren't counted, often outweigh it.", "The isomer shift is against Ir metal, from the density at the nucleus by a straight line that is fitted to the measured shifts of 7 sites. So few sites make the known error itself unsure, and five of them are complex ions, which we calculated in salts of our own choice.", "The remaining notes are on the crystal's structure and ground state.", "The Ir ions lie on a symmetry axis and, by a rough count from the net moment, may have their d level partly filled. Uniform strains that split it led to no clearly lower state, but no run started from a Jahn–Teller distortion that alternates from ion to ion. So r²SCAN could have missed a gap that needs such a distortion, or an order of the orbitals or charges."]}, "run_times": {"this_property": ["r²SCAN single point with electric field gradients (18 atoms, 1,008 k-points, spin-polarised): 46 s on 16 vCPUs (Intel Xeon).", "r²SCAN single point with electric field gradients on a coarser k-mesh as a check (18 atoms, 486 k-points, spin-polarised): 88 s on 4 vCPUs (Intel Xeon).", "r²SCAN single point (18 atoms, 600 k-points, spin-polarised): 36 s on 16 vCPUs (AMD EPYC).", "Together these used 28 vCPU-minutes."]}}